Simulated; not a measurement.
{"formula": "LiPN2", "space_group": "I-42d", "property": "surface energy and band edges", "of": {"face": "(1 0 1)", "terminations": ["half a plane of Li, with N at 0.48 Å beneath it as cut", "half a plane of Li, with N at 0.79 Å beneath it as cut"]}, "method": {"name": "r²SCAN on a slab", "program": "dft"}, "notes": ["The cut leaves half of one plane on each side, and a face that ends in a whole plane can have very different values.", "The cut breaks 15.5 Li–N (2.09 Å) and 5.2 P–N (1.64 Å) bonds per nm², for the two new faces together.", "The slab's two sides differ, so its energy and stress are their means, and any pair of numbers is in the order of the terminations.", "The slab is bare and stoichiometric. A learned potential (PET-OMat) chose its cut.", "The remaining notes are on the crystal's structure and ground state.", "The gap in r²SCAN is typically 20 to 30% too narrow, by our tests."], "caution": "Some of these results are doubtful; see the notes after them.", "structure": {"cell": {"a": 4.527, "c": 7.252}, "sites": [["Li", "4a", 0, 0, 0], ["P", "4b", 0, 0, 0.5], ["N", "8d", 0.3314, 0.25, 0.125]], "relaxed_in": "r²SCAN", "starting_structure": "a measured one from the Crystallography Open Database", "slab": {"atoms": 80, "thickness_A": 19.2, "surface_cell": {"a": 4.53, "b": 8.55, "gamma": 90.0}}}, "values": {"mean_surface_energy_J_per_m2": null, "ionisation_energy_eV": null, "electron_affinity_eV": null}, "ground_state": {"method": "r²SCAN", "program": "dft", "energy_above_hull_meV_per_atom": 0, "magnetic_order": "none"}, "notes_on_the_results": {"notes": ["As cut, the slab has an electric field inside, from a polar cut or from charge that passes between its sides, and it wasn't relaxed. Another termination of this face needn't have one. Such a field tilts a slab's levels, and makes its energy depend on its thickness. So its figures are unreliable, and none is given as a value."], "on_the_method": {"known_error": "None applies, since it gives no value."}}, "run_times": {"this_property": ["The learned potential PET-OMat, first guess at the structure, which DFT may not use (8 atoms): 7 s on 4 vCPUs (Intel Xeon).", "The learned potential PET-OMat, screening and relaxations of candidate slabs, 3 runs (at most 128 atoms): from 1.7 min (1 face) to 13 min (13 faces) on 16 vCPUs, summing to 17 min.", "r²SCAN relaxation in a fixed cell (32 atoms, 16 k-points, cell with vacuum, 7 steps): 69 s on 4 vCPUs (Intel Xeon Platinum 8488C).", "r²SCAN single point, 3 runs: from 4 s (8 atoms, 200 k-points) to 40 s (32 atoms, 25 k-points, cell with vacuum) on 4 vCPUs, summing to 81 s.", "r²SCAN relaxation in a fixed cell, 5 runs (cell with vacuum): from 11 s (24 atoms, 16 k-points, 7 steps) to 50 s (80 atoms, 8 k-points, 8 steps) on 16 vCPUs (Intel Xeon), summing to 2.5 min.", "r²SCAN single point, 12 runs: from 13 s (48 atoms, 25 k-points, cell with vacuum) to 3.7 min (80 atoms, 84 k-points, cell with vacuum) on 16 vCPUs, summing to 12 min.", "r²SCAN single point, 8 runs: from 8 s (8 atoms, 175 k-points) to 33 s (48 atoms, 6 k-points, cell with vacuum) on 4 vCPUs (Intel Xeon), summing to 2.4 min.", "r²SCAN single point with band energies, 3 runs (cell with vacuum): from 25 s (48 atoms, 25 k-points, bands at 38 k-points) to 55 s (80 atoms, 15 k-points, bands at 22 k-points) on 16 vCPUs, summing to 1.8 min.", "r²SCAN single point with band energies, 2 runs (8 atoms, bands at 1 k-point): 4 s (75 k-points) and 6 s (5×5×5 k-mesh) on 4 vCPUs (Intel Xeon).", "HSE06 single point with band energies (8 atoms, 75 k-points, bands at 3 k-points): 7 s on 16 vCPUs (AMD EPYC).", "HSE06 single point, 3 runs (cell with vacuum): from 16 s (24 atoms, 9 k-points) to 29 s (48 atoms, 6 k-points) on 16 vCPUs, summing to 65 s.", "Together these used 9.6 vCPU-hours.", "These runs were for 6 cuts of its faces together."]}}